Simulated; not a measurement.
{"formula": "NaBrO3", "space_group": "P2_13", "property": "sound speeds, the Debye temperature, and rough estimates of the thermal conductivity", "method": {"name": "Christoffel's equation for sound, starting from the crystal as relaxed in r²SCAN+D3", "program": "dft", "run_in": "r²SCAN+D3", "by_quantity": ["Debye temperature, longitudinal speed of sound, transverse speed of sound: r²SCAN+D3, from the elastic constants"], "in_general": "The elastic constants, from strained cells in the ground state's own method, give the speeds and the Debye temperature. Cahill's model gives the conductivity of a glass, and Slack's formula a rough one for the crystal, with no scattering calculated and the anharmonicity guessed from Poisson's ratio. In our test on 51 measured crystals, with r²SCAN's elastic constants, Slack's was typically off by a factor of 2.6, either way. The ground state's own program gives the stresses. Our own scripts fit the elastic constants to them, and apply the published formulas."}, "structure": {"cell": {"a": 6.621}, "sites": [["Na", "4a", 0.0775, 0.0775, 0.0775], ["Br", "4a", 0.403, 0.403, 0.403], ["O", "12b", 0.0055, 0.216, 0.4009]], "relaxed_in": "r²SCAN+D3", "starting_structure": "a measured one from the Crystallography Open Database"}, "values": {"longitudinal_sound_speed_of_a_polycrystal_in_km/s": 4.26, "shear_sound_speed_of_a_polycrystal_in_km/s": 2.41, "Debye_mean_of_the_sound_speeds_in_km/s": 2.68, "highest_sound_speed_in_any_direction_in_km/s": 4.46, "lowest_sound_speed_in_any_direction_in_km/s": 2.25, "acoustic_impedance_of_a_polycrystal_in_MRayl": 14.7, "Debye_temperature_from_the_elastic_constants_in_K": 327, "least_lattice_thermal_conductivity_at_300_K_by_Cahill's_model_in_W/(m_K)": 0.79, "lattice_thermal_conductivity_at_300_K_by_Slack's_formula_in_W/(m_K)": 1.5}, "notes_on_the_results": {"notes": ["Sound, from the elastic constants by the DFT code's r²SCAN+D3: in a polycrystal 4.26 km/s lengthwise and 2.41 in shear, from a bulk modulus of 35.7 GPa, a shear modulus of 20.1 GPa and a density of 3.45 g/cm³. Its acoustic impedance is 14.7 MRayl.", "The three waves' speeds in km/s are 4.46, 2.25 and 2.25 along a. Over all directions they range from 2.25 to 4.46.", "Debye temperature: 327 K, from a mean speed of 2.68 km/s, which is over the single crystal's directions and weights the slowest waves most.", "Cahill's model gives 0.79 W/(m K) at 300 K for the conductivity that its lattice would have as a glass, which is roughly the least that it could have.", "Slack's formula gives 1.5 W/(m K) at 300 K, for 20 atoms in the primitive cell and a Grüneisen parameter of 1.57, which is only guessed from Poisson's ratio, 0.26. No scattering of phonons was calculated."]}, "run_times": {"this_calculation": ["r²SCAN+D3 relaxation in a fixed cell for the elastic constants, 2 runs (20 atoms, 54 k-points): 31 s (8 steps) and 55 s (6 steps) on 16 vCPUs (AMD EPYC).", "r²SCAN+D3 relaxation in a fixed cell for the elastic constants (20 atoms, 54 k-points, 2 steps): 12 s on 4 vCPUs (AMD EPYC).", "Together these used 24 vCPU-minutes."]}}